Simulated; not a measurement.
{"property": "core-level binding energies and their shifts (XPS)", "surface": "bare Cu(111)", "species": "SiH3Me (methylsilane), adsorbed whole. Its Si is bonded to 2 Cu of the surface; 2 of its H are each bonded to 1 Cu of the surface.", "structure_from": "r²SCAN+rVV10 in our DFT code relaxed it, after a search with a learned potential. It's the lowest structure found in which the adsorbate stays whole, and its reactions, which may lead lower, weren't searched for. In that functional it lies at -0.68 eV from the clean slab and the free adsorbate.", "series": ["Core levels after adsorption of the methylsilanes on bare Cu(111), changing the number of methyl groups", "Core levels after adsorption of SiH3Me on the metals, nitrides and oxides that meet in selective deposition, changing the surface"], "slab": "The slab was cut from the bulk crystal, with 4 atomic layers. The lowest 2 are held at the bulk's places. Here its cell has 64 Cu, Si, 6 H and C in all, on 0.88 nm², which makes 1.14 of the added species per nm².", "definition": "A binding energy is the energy that takes one electron out of that atom's core shell, with the other electrons relaxed and the nuclei held, as in the main line of an X-ray photoelectron spectrum (XPS). It counts from the Fermi level. For a shift from a gas, the clean face's work function is added. A shift is this line less the other, so that a positive one is a higher binding energy. Its initial-state part is the change in the depth of the shell's Kohn–Sham level without a hole, and its final-state part is the rest, which is negative where the hole is better screened. Satellites, multiplets and vibrations are left out.", "method": "Plane-wave PAW DFT in VASP 6.6.1, in r²SCAN, RPBE and PBEsol, all on that one structure, with a cutoff of 450 eV, real-space projectors, Gaussian smearing of 0.15 eV, a shifted 4×4 mesh, and the Coulomb kernel cut off across the vacuum. The PAW files are Cu, Si_GW, H and C. Each energy is the difference of two self-consistent total energies, with and without the hole (ΔSCF). The hole is spherical and has no spin, and the rest of the core is frozen. The runs have no spin. The electron goes to the Fermi level. Our own classical correction, for a charge and its mirror image with the calculated dipole, takes out the repulsion of the hole's periodic images. Charges are Bader's, from critic2, and count the hole's own. They're only a rough guide to a shift, since a hole makes its atom's basin swell, and the border between two atoms of one element moves easily. So a species' gain of Bader electrons overstates what the hole draws from the slab, most of all where its atom is bonded to the surface. A bond here is a distance within about 0.4 Å of the sum of two covalent radii.", "scale": "The calculation gives only differences, so each functional is made to match one measured line of each element, which no shift depends on: Si 2p3/2 at 107.1 eV in SiH4 gas (our estimate from the 107.3 eV that Ozaki et al., 2016 give for Si 2p, which we take for the doublet's centre); C 1s at 290.84 eV in CH4 gas (as given by Wang and Chong, 2025); Cu 2p3/2 at 932.7 eV from the Fermi level in copper (as given by the X-Ray Data Booklet).", "known_errors": "Our lab check was on faces of metals, clean and with atoms or small molecules. r²SCAN missed 19 measured shifts of the substrate's own top atoms by 0.07 eV on average, or 20% of their mean size (RPBE by 0.06 eV and PBEsol by 0.06 eV), and by 0.1 at most, and had the right sign in 15 of the 15 of 0.2 eV or more. It missed 34 binding energies by 0.20 eV on average, or 0.05% (RPBE by 0.26 eV and PBEsol by 0.27 eV), and by 0.7 at most. In a change of those from one species or surface to another it missed by 0.29 eV, or 23% of the changes' mean size. That met our own marks. It had no case like this one, with such a species on this sort of substrate, so these values' errors may be larger. On the molecules by which we chose the PAW files, r²SCAN's shifts differed on average from those of all-electron PySCF, whose whole core relaxes, by 0.18 eV for Si (7%; 6 molecules; 0.11 eV in the final-state part alone), 0.05 eV for C (1%; 10 molecules; 0.03 eV in the final-state part alone) and 0.09 eV for Cu (16%; 3 molecules; 0.10 eV in the final-state part alone). In tests on Al, Cu or Ru, a line moved by 0.02 eV on average and 0.07 at most with the holes twice as far apart, at the same coverage (6 holes, in PBEsol); by 0.01 eV on average and 0.02 at most with a finer k-mesh (6 holes, in PBEsol); by 0.04 eV on average and 0.14 at most with a cutoff of 600 eV and exact projectors (6 holes, in r²SCAN). At the top of a tall species the holes' distance moved one by 0.11 eV. No thicker slab of a metal was tested. No shift of a surface species from a free molecule was checked against measurements, and such a one also has the error of the face's vacuum level. The lines are for this coverage, and include the field of the species in the other cells. In three PBEsol tests outside metals, a quarter of the coverage moved a line by 0.14 to 0.37 eV, or 14 to 27% of the species' change to the vacuum level. A line also depends on its structure: bonds 0.02 Å shorter moved one molecule's Hf 4f by 0.22 eV.", "substrate": {"about": "Its own lines are of a hole in a supercell of 64 atoms of the bulk crystal, at the slab's calculated lattice. The scales' crystals have lattices of their own, so even a pure metal's line can differ a little from the one that sets its scale.", "binding_energy_eV": {"Cu 2p3/2": {"r²SCAN": 932.8, "RPBE": 932.81, "PBEsol": 932.81}}, "clean_face's_work_function_eV": {"r²SCAN": 4.85, "RPBE": 4.61, "PBEsol": 4.92}, "work_function_with_the_species_in_r²SCAN_eV": 4.29}, "lines": [{"line": "Si 2p3/2", "atom": "Si1", "which_is": "Si in SiH3Me, bonded to 3 H and C, and to 2 Cu of the surface", "atoms_like_it_with_itself": 1, "bond_lengths_ang": {"H": [1.49, 1.7, 1.7], "C": [1.87], "surface Cu": [2.36, 2.37]}, "height_over_the_clean_face's_outermost_heavy_atom_ang": 2.1, "binding_energy_eV": {"r²SCAN": 100.17, "RPBE": 100.19, "PBEsol": 100.19}, "shifts": [{"from": "free SiH3Me's Si bonded to 3 H and C", "eV": {"r²SCAN": -1.63, "RPBE": -1.83, "PBEsol": -1.55}, "initial-state_part_in_r²SCAN_eV": 1.68, "final-state_part_in_r²SCAN_eV": -3.31}], "in_r²SCAN": {"bader_charge_without_and_with_the_hole_e": [2.21, 1.04], "species'_gain_of_bader_electrons_with_the_hole": 0.97, "correction_for_the_hole's_images_already_included_eV": -0.01}}, {"line": "C 1s", "atom": "C2", "which_is": "C in SiH3Me, bonded to 3 H and Si", "atoms_like_it_with_itself": 1, "bond_lengths_ang": {"H": [1.09, 1.09, 1.09], "Si": [1.87]}, "height_over_the_clean_face's_outermost_heavy_atom_ang": 3.2, "binding_energy_eV": {"r²SCAN": 284.01, "RPBE": 284.06, "PBEsol": 284.01}, "shifts": [{"from": "free SiH3Me's C bonded to 3 H and Si", "eV": {"r²SCAN": -1.56, "RPBE": -1.74, "PBEsol": -1.56}, "initial-state_part_in_r²SCAN_eV": 0.75, "final-state_part_in_r²SCAN_eV": -2.31}], "in_r²SCAN": {"bader_charge_without_and_with_the_hole_e": [-0.7, -1.38], "species'_gain_of_bader_electrons_with_the_hole": 0.57, "correction_for_the_hole's_images_already_included_eV": -0.13}}, {"line": "Cu 2p3/2", "atom": "Cu3", "which_is": "surface Cu bonded to H and 9 Cu, and to Si of the species", "atoms_like_it_with_itself": 2, "bond_lengths_ang": {"H": [1.6], "Cu": "2.51 to 2.57", "species Si": [2.37]}, "height_over_the_clean_face's_outermost_heavy_atom_ang": 0.1, "binding_energy_eV": {"r²SCAN": 933.35, "RPBE": 933.35, "PBEsol": 933.36}, "shifts": [{"from": "the substrate's own line", "eV": {"r²SCAN": 0.54, "RPBE": 0.54, "PBEsol": 0.55}, "initial-state_part_in_r²SCAN_eV": 0.76, "final-state_part_in_r²SCAN_eV": -0.22}], "in_r²SCAN": {"bader_charge_without_and_with_the_hole_e": [-0.01, 0.5], "correction_for_the_hole's_images_already_included_eV": 0.0}}], "agreement_of_the_functionals": {"shifts_whose_sign_they_agree_on": 3, "shifts_whose_sign_they_disagree_on": 0, "their_mean_span": "0.16 eV, or 13% of the shifts' mean size"}, "clean_face's_top_atoms'_binding_energies_in_r²SCAN_eV": ["Cu bonded to 9 Cu, 0.0 Å deep: 932.48", "Cu bonded to 12 Cu, 2.0 Å deep: 932.77"], "structure": {"about": "In Å, with z along the outward normal. The atoms with lines are numbered, and the rest of the species and the slab's nearest atoms follow.", "cell_ang": [[10.07, 0.0, 0.0], [-5.035, 8.721, 0.0], [0.0, 0.0, 21.0]], "atoms": ["Si1 0.00 0.00 0.00", "C2 1.26 -0.71 1.19", "Cu3 -0.61 -1.14 -1.98", "H -0.81 -1.43 -0.42", "H 0.82 1.43 -0.43", "H -1.11 0.64 0.76", "H 2.08 -1.20 0.65", "H 1.69 0.09 1.80", "H 0.80 -1.45 1.84", "Cu 0.67 1.08 -1.99", "Cu -1.86 -3.31 -2.07", "Cu -1.83 -0.41 -4.08", "Cu -0.59 -2.57 -4.08", "Cu -3.15 -1.12 -2.07", "Cu 0.68 -3.33 -2.08", "Cu 0.66 -0.39 -4.06", "Cu 1.95 -1.14 -2.09", "Cu -1.89 1.08 -2.08", "Cu -3.11 -5.47 -2.07", "Cu -0.61 3.27 -2.07", "Cu 3.21 1.06 -2.08", "Cu -3.10 -2.58 -4.09", "Cu -0.57 1.77 -4.08"]}, "run_times": ["the ground state of a slab in VASP, in PBEsol and then RPBE and then r²SCAN (72 atoms): 2,306 s on 16 vCPUs (AMD EPYC).", "a core hole of a slab in VASP, in PBEsol and then RPBE and then r²SCAN, 3 runs (72 atoms): 2,088 to 2,866 s each on 16 vCPUs (AMD EPYC)."]}